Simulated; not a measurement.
{"formula": "La5IrGe2N", "space_group": "Cmc2_1", "property": "electric field gradients and quadrupole couplings", "method": {"name": "r²SCAN", "program": "dft", "known_error": "These runs use the DFT code's usual PAW data, as the ground state did."}, "notes": ["The gradients are for atoms at rest. Vzz is the tensor's principal value of largest size. A coupling is the size of eQVzz/h, for the isotope's tabulated quadrupole moment Q (Stone, IAEA, INDC(NDS)-0833, 2021). A site's number counts its element's sites in the structure's order.", "Spin–orbit coupling is left out, which can move the gradients at and beside Ir. In our tests it moved some heavy elements' by next to nothing, and Bi's in Bi₂Se₃ by over half.", "The gradients are those of the magnetic state, whose order, uneven filling of the orbitals or slight distortion can give a site a gradient or an asymmetry that the structure's symmetry forbids. Where it makes a site's atoms differ, the largest is given. An NQR line leaves out the hyperfine field of that order, which would split it."], "caution": "Some of these results are doubtful; see the notes after them.", "values": {"sites": {"La1": {"Vzz_1e21_V_per_m2": -23.9, "asymmetry": 0.25, "isotope": "139La", "quadrupole_coupling_size_MHz": 119, "highest_NQR_line_MHz": 25.4}, "La2": {"Vzz_1e21_V_per_m2": 16.2, "asymmetry": 0.42, "isotope": "139La", "quadrupole_coupling_size_MHz": 80.7, "highest_NQR_line_MHz": 17.0}, "La3": {"Vzz_1e21_V_per_m2": 10.1, "asymmetry": 0.13, "isotope": "139La", "quadrupole_coupling_size_MHz": 50.3, "highest_NQR_line_MHz": 10.8}, "La4": {"Vzz_1e21_V_per_m2": -10.2, "asymmetry": 0.33, "isotope": "139La", "quadrupole_coupling_size_MHz": 50.8, "highest_NQR_line_MHz": 10.8}, "La5": {"Vzz_1e21_V_per_m2": -3.02, "asymmetry": 0.53, "isotope": "139La", "quadrupole_coupling_size_MHz": 15.1, "highest_NQR_line_MHz": 3.13}, "Ir": {"Vzz_1e21_V_per_m2": -35.4, "asymmetry": 0.26, "Vzz_axis": "at 16° to its shortest bond (to Ge)", "isotope": "191Ir", "quadrupole_coupling_size_MHz": 699, "highest_NQR_line_MHz": 354}, "Ge1": {"Vzz_1e21_V_per_m2": -2.85, "asymmetry": 0.1, "isotope": "73Ge", "quadrupole_coupling_size_MHz": 13.5, "highest_NQR_line_MHz": 2.25}, "Ge2": {"Vzz_1e21_V_per_m2": -7.63, "asymmetry": 0.81, "isotope": "73Ge", "quadrupole_coupling_size_MHz": 36.2, "highest_NQR_line_MHz": 5.7}, "N": {"Vzz_1e21_V_per_m2": -2.05, "asymmetry": 0.72, "isotope": "14N", "quadrupole_coupling_size_MHz": 1.02, "highest_NQR_line_MHz": 0.945}}}, "structure": {"cell": {"a": 4.69, "b": 17.943, "c": 11.038}, "sites": [["La", "4a", 0, 0.0268, 0], ["La", "4a", 0, 0.2636, 0.2768], ["La", "4a", 0, 0.3322, 0.5803], ["La", "4a", 0, 0.361, 0.97], ["La", "4a", 0, 0.4721, 0.2446], ["Ir", "4a", 0, 0.186, 0.9118], ["Ge", "4a", 0, 0.0917, 0.2779], ["Ge", "4a", 0, 0.1447, 0.6758], ["N", "4a", 0, 0.5001, 0.033]], "relaxed_in": "r²SCAN", "starting_structure": "a calculated one from the Alexandria database"}, "ground_state": {"method": "r²SCAN", "program": "dft", "energy_above_hull_meV_per_atom": 26, "magnetic_order": "ferromagnetic", "kind_of_order_is_decided_in_this_method": false}, "notes_on_the_results": {"notes": ["By Löwdin's projections in the DFT code, Ir's d orbitals hold 8.07 electrons, and dxy + dx²−y² − (dxz + dyz)/2 − dz² is +0.08, with z along the axis of Vzz. These counts move charge from anions to cations, so they compare only between sites with like neighbours, and to about 0.03 electron. A positive imbalance makes Vzz more positive, but uneven p orbitals, which aren't counted, often outweigh it.", "The gradient at Ir is less sure than the known error says.", "At La1, La2, La3, La4, La5, Ge1, Ge2 and N, a coarser mesh of k-points may change the gradient by up to a quarter, or by 0.04 × 10²¹ V/m² where it is small.", "Where the asymmetry is near 1, Vzz's sign and axis say little.", "The remaining notes are on the crystal's structure and ground state.", "The magnetic order is undecided, since the lowest states are too close to rank with confidence. DFT often gives a metal weak moments that the real one lacks, so this one's may not be real."]}, "run_times": {"this_property": ["r²SCAN single point with electric field gradients (18 atoms, 450 k-points, spin-polarised): 9.1 min on 16 vCPUs (Intel Xeon).", "r²SCAN single point with electric field gradients on a coarser k-mesh as a check (18 atoms, 270 k-points, spin-polarised): 3.7 min on 16 vCPUs (Intel Xeon).", "r²SCAN single point (18 atoms, 270 k-points, spin-polarised): 3.9 min on 16 vCPUs (AMD EPYC).", "Together these used 4.5 vCPU-hours."]}}